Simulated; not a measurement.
{"material": "Sr(001) on V₂C(111) (ζ-Fe₂N structure)", "family": "metal films on conducting carbides and nitrides", "design": {"metal": "Sr(001)", "substrate": "V2C(111)"}, "interface": "Sr(001) on V₂C(111) (ζ-Fe₂N structure)", "metal_structure": "fcc", "model": "A clean film on a clean face, at 0 K. It is strained to a common cell with at least six of its atoms to a layer, and never to a smaller one or a multiple of that, even where the two lattices match, so it usually meets the face at many different sites. The work of adhesion is the work to part them, or twice the metal's surface energy if that is less. The contact angle follows from it by the Young–Dupré equation.", "method": "r²SCAN+rVV10 with PAW at 450 eV, in the DFT code. The learned potential PET-MAD searched for the face's reconstruction and the film's placing, and DFT relaxed the lowest that it found, with the ceramic's lower half held and the film's outer layers rigid. There is no dipole correction. Each material's crystal and surface energy, and an insulator's band edges, were calculated once beforehand, and aren't among this design's timed runs.", "check_against_measurements": {"summary": "The work of adhesion was compared with published wetting, mostly read at second hand (Samsonov 1980, Xiao 1996, Nicholas 1998, Frage 2002, and others). Nearly all is of liquid drops, whose works were divided by 0.78, the median ratio of the liquids' measured tensions to the calculated surface energies. Only six pairs on these crystals were scored, too few for a verdict. Changes between Ag, Cu, Co and Ni on TiN were 0.89 J/m² off, against 1.68 for predicting none. The one change of substrate was 2.7 J/m² off, against a single doubtful angle for Co on ZrN, so the least change is supported only for a change of metal. On TiN and TiC, Ag, Cu, Co and Sn came out 0.5 to 1.2 J/m² too high. Pairs that reacted in the laboratory or were disputed were left out, though some are allowed here, such as Co on TiC. The angle was not scored, and the height is unchecked. Those six are all on the rock salt structure. Two that were found later, Cu on Mo₂C and Ag on Ti₂SnC, were missed by 0.1 and 0.2 J/m². The second was calculated to wet fully, so its value is just twice silver's surface energy. The other structures are unchecked, as are films of Sb, Bi and compounds.", "properties": {"work of adhesion": {"bar": "missed, with an error in a change of 1.30 J/m² where at most 0.45 was allowed, on 4 independent changes where 8 were needed", "least_change_taken_as_resolved": "1.5 J/m²"}}}, "warnings": ["To fit the cell, the film is strained by over 7% in one direction, far more than a thick film would hold. The work to part is that strained film's, while the metal's surface energy, which sets the contact angle and caps the work of adhesion, is the unstrained one."], "caution": "Some of these results are doubtful; see the notes after them.", "work_of_adhesion_J_per_m2": 0.84, "work_to_part_J_per_m2": 1.78, "work_to_part_before_sides_relax_J_per_m2": 2.08, "work_to_part_by_PET_MAD_J_per_m2": 1.49, "given_back_as_sides_relax_J_per_m2": {"film": 0.18, "ceramic": 0.12}, "contact_angle_degrees": 0, "metal_surface_energy_J_per_m2": 0.42, "ceramic_surface_energy_mean_of_both_faces_J_per_m2": 3.33, "first_layer_above_highest_ceramic_atom_angstrom": 1.75, "first_layer_to_nearest_ceramic_atom": {"Sr–V": {"least_angstrom": 2.93, "mean_angstrom": 3.12, "film_atoms": 8, "film_atoms_near_the_least": 8, "near_means_within_angstrom": 0.35}, "Sr–C": {"least_angstrom": 2.63, "mean_angstrom": 2.97, "film_atoms": 8, "film_atoms_near_the_least": 6, "near_means_within_angstrom": 0.35}}, "in_the_top_angstrom_of_a_cell_of_the_bare_face": "3 V and 2 C", "area_angstrom2": 133.8, "film_principal_strains": [-0.0006, -0.0904], "angle_as_laid_between_film_shortest_in_plane_bond_and_face_shortest_repeat_degrees": 12.2, "k_mesh": [3, 2, 1], "crystals": ["V₂C is indexed in Pbcn, with a = 4.503 Å, b = 5.727 Å, c = 4.994 Å, as DFT relaxed it. It started from the Crystallography Open Database's entry 1533881, which PET-MAD relaxed first."], "structure_relaxed_by_PET_MAD": {"cell_angstrom": [[-9.74, 6.632, 0.0], [-10.433, -6.632, 0.0], [0.0, 0.0, 30.517]], "elements": ["V", "V", "V", "V", "V", "V", "V", "V", "V", "C", "C", "C", "C", "C", "C", "V", "V", "V", "V", "V", "V", "C", "C", "C", "C", "C", "C", "V", "V", "V", "V", "V", "V", "V", "V", "V", "V", "V", "V", "V", "V", "V", "V", "V", "V", "C", "C", "C", "C", "C", "C", "V", "V", "V", "V", "V", "V", "C", "C", "C", "C", "C", "C", "V", "V", "V", "V", "V", "V", "V", "V", "V", "V", "V", "V", "V", "V", "V", "V", "V", "V", "C", "C", "C", "C", "C", "C", "V", "V", "V", "V", "V", "V", "C", "C", "C", "C", "C", "C", "V", "V", "V", "V", "V", "V", "V", "V", "V", "Sr", "Sr", "Sr", "Sr", "Sr", "Sr", "Sr", "Sr", "Sr", "Sr", "Sr", "Sr", "Sr", "Sr", "Sr", "Sr", "Sr", "Sr", "Sr", "Sr", "Sr", "Sr", "Sr", "Sr", "Sr", "Sr", "Sr", "Sr", "Sr", "Sr", "Sr", "Sr"], "positions_angstrom": [[-10.901, 0.775, 5.5], [-4.177, 0.775, 5.5], [-17.626, 0.775, 5.5], [-8.181, 0.414, 6.039], [-1.457, 0.414, 6.039], [-14.906, 0.414, 6.039], [-6.08, -1.429, 6.28], [-9.096, 5.203, 6.28], [-12.804, -1.429, 6.28], [-11.047, 5.074, 6.149], [-14.756, -1.559, 6.149], [-8.032, -1.559, 6.149], [-9.519, 1.931, 6.113], [-13.228, -4.701, 6.113], [-16.243, 1.931, 6.113], [-3.232, -1.666, 6.545], [-16.68, -1.666, 6.545], [-9.956, -1.666, 6.545], [-10.938, 3.2, 6.836], [-14.647, -3.432, 6.836], [-7.922, -3.432, 6.836], [-12.923, 3.021, 6.844], [-6.199, 3.021, 6.844], [-9.908, -3.612, 6.844], [-4.649, -0.273, 6.992], [-18.098, -0.273, 6.992], [-11.374, -0.273, 6.992], [-8.149, 2.971, 7.198], [-11.858, -3.661, 7.198], [-14.874, 2.971, 7.198], [-12.818, 1.109, 7.429], [-6.093, 1.109, 7.429], [-9.802, -5.524, 7.429], [-9.98, 0.838, 7.928], [-3.256, 0.838, 7.928], [-16.705, 0.838, 7.928], [-10.943, 5.711, 8.219], [-14.652, -0.921, 8.219], [-7.927, -0.921, 8.219], [-5.074, -1.198, 8.692], [-8.09, 5.434, 8.692], [-11.799, -1.198, 8.692], [-12.738, 3.531, 8.929], [-6.013, 3.531, 8.929], [-9.722, -3.101, 8.929], [-14.723, 3.458, 9.151], [-7.998, 3.458, 9.151], [-11.707, -3.174, 9.151], [-13.215, 0.142, 9.151], [-6.491, 0.142, 9.151], [-19.939, 0.142, 9.151], [-9.983, 3.301, 9.323], [-13.692, -3.331, 9.323], [-6.968, -3.331, 9.323], [-7.881, 1.524, 9.7], [-11.587, -5.093, 9.73], [-14.622, 1.523, 9.685], [-11.341, 4.708, 9.826], [-15.08, -1.97, 9.895], [-8.333, -1.972, 9.88], [-9.867, 1.347, 9.858], [-3.129, 1.379, 9.905], [-16.601, 1.358, 9.895], [-11.851, 1.258, 10.146], [-5.106, 1.272, 10.132], [-8.832, -5.358, 10.173], [-3.005, -0.592, 10.342], [-16.475, -0.612, 10.385], [-9.752, -0.631, 10.326], [-9.956, 5.795, 10.824], [-13.666, -0.891, 10.817], [-6.932, -0.871, 10.826], [-4.844, -2.688, 11.115], [-7.913, 3.973, 11.095], [-11.613, -2.666, 11.117], [-11.742, 3.717, 11.471], [-15.511, -2.909, 11.641], [-8.758, -2.912, 11.617], [-9.743, 1.792, 11.791], [-3.004, 1.87, 11.897], [-16.442, 1.838, 11.865], [-3.461, -1.588, 12.006], [-16.968, -1.559, 12.067], [-10.217, -1.558, 12.003], [-11.697, 1.865, 12.308], [-4.989, 1.795, 12.165], [-8.689, -4.841, 12.231], [-13.685, 1.575, 12.163], [-6.973, 1.598, 12.24], [-10.675, -4.997, 12.366], [-4.855, -0.181, 12.412], [-18.393, -0.187, 12.576], [-11.625, -0.161, 12.441], [-8.452, 2.868, 12.852], [-12.093, -3.626, 12.931], [-15.006, 2.86, 12.976], [-9.932, 6.346, 12.944], [-13.607, -0.26, 12.863], [-6.773, -0.237, 12.996], [-2.157, -0.394, 12.908], [-15.583, -0.354, 12.87], [-8.704, -0.568, 12.849], [-9.848, 4.32, 12.941], [-13.498, -2.205, 13.124], [-6.534, -2.221, 12.966], [-13.094, 3.685, 13.4], [-7.192, 4.089, 13.596], [-10.835, -2.291, 13.66], [-17.968, 2.55, 14.838], [-13.07, 0.443, 15.363], [-12.253, -4.359, 15.517], [-16.539, -0.879, 15.996], [-15.784, -4.836, 14.95], [-20.556, -1.191, 15.676], [-9.411, 1.531, 15.043], [-14.377, 4.672, 15.827], [-6.852, -0.614, 18.81], [-11.656, 2.653, 18.788], [-10.519, -1.6, 18.192], [-15.485, 1.876, 18.861], [-14.328, -2.378, 18.914], [-19.268, 0.976, 18.914], [-18.238, -3.232, 18.73], [-23.145, 0.153, 18.925], [-17.903, 3.468, 21.984], [-13.033, 0.152, 21.984], [-11.989, -3.993, 21.984], [-16.859, -0.677, 21.984], [-15.815, -4.822, 21.984], [-20.685, -1.506, 21.984], [-9.207, 0.981, 21.984], [-14.077, 4.297, 21.984], [-6.772, -0.677, 25.016], [-11.642, 2.639, 25.016], [-10.598, -1.506, 25.016], [-15.468, 1.81, 25.016], [-14.424, -2.335, 25.016], [-19.294, 0.981, 25.016], [-18.25, -3.164, 25.016], [-23.12, 0.152, 25.016]]}, "structure_relaxed_by_DFT": {"cell_angstrom": [[-9.74, 6.632, 0.0], [-10.433, -6.632, 0.0], [0.0, 0.0, 30.517]], "elements": ["V", "V", "V", "V", "V", "V", "V", "V", "V", "C", "C", "C", "C", "C", "C", "V", "V", "V", "V", "V", "V", "C", "C", "C", "C", "C", "C", "V", "V", "V", "V", "V", "V", "V", "V", "V", "V", "V", "V", "V", "V", "V", "V", "V", "V", "C", "C", "C", "C", "C", "C", "V", "V", "V", "V", "V", "V", "C", "C", "C", "C", "C", "C", "V", "V", "V", "V", "V", "V", "V", "V", "V", "V", "V", "V", "V", "V", "V", "V", "V", "V", "C", "C", "C", "C", "C", "C", "V", "V", "V", "V", "V", "V", "C", "C", "C", "C", "C", "C", "V", "V", "V", "V", "V", "V", "V", "V", "V", "Sr", "Sr", "Sr", "Sr", "Sr", "Sr", "Sr", "Sr", "Sr", "Sr", "Sr", "Sr", "Sr", "Sr", "Sr", "Sr", "Sr", "Sr", "Sr", "Sr", "Sr", "Sr", "Sr", "Sr", "Sr", "Sr", "Sr", "Sr", "Sr", "Sr", "Sr", "Sr"], "positions_angstrom": [[-10.901, 0.775, 5.5], [-4.177, 0.775, 5.5], [-17.626, 0.775, 5.5], [-8.181, 0.414, 6.039], [-1.457, 0.414, 6.039], [-14.906, 0.414, 6.039], [-6.08, -1.429, 6.28], [-9.096, 5.203, 6.28], [-12.804, -1.429, 6.28], [-11.047, 5.074, 6.149], [-14.756, -1.559, 6.149], [-8.032, -1.559, 6.149], [-9.519, 1.931, 6.113], [-13.228, -4.701, 6.113], [-16.243, 1.931, 6.113], [-3.232, -1.666, 6.545], [-16.68, -1.666, 6.545], [-9.956, -1.666, 6.545], [-10.938, 3.2, 6.836], [-14.647, -3.432, 6.836], [-7.922, -3.432, 6.836], [-12.923, 3.021, 6.844], [-6.199, 3.021, 6.844], [-9.908, -3.612, 6.844], [-4.649, -0.273, 6.992], [-18.098, -0.273, 6.992], [-11.374, -0.273, 6.992], [-8.149, 2.971, 7.198], [-11.858, -3.661, 7.198], [-14.874, 2.971, 7.198], [-12.818, 1.109, 7.429], [-6.093, 1.109, 7.429], [-9.802, -5.524, 7.429], [-9.98, 0.838, 7.928], [-3.256, 0.838, 7.928], [-16.705, 0.838, 7.928], [-10.943, 5.711, 8.219], [-14.652, -0.921, 8.219], [-7.927, -0.921, 8.219], [-5.074, -1.198, 8.692], [-8.09, 5.434, 8.692], [-11.799, -1.198, 8.692], [-12.738, 3.531, 8.929], [-6.013, 3.531, 8.929], [-9.722, -3.101, 8.929], [-14.723, 3.458, 9.151], [-7.998, 3.458, 9.151], [-11.707, -3.174, 9.151], [-13.215, 0.142, 9.151], [-6.491, 0.142, 9.151], [-19.939, 0.142, 9.151], [-9.983, 3.301, 9.323], [-13.692, -3.331, 9.323], [-6.968, -3.331, 9.323], [-7.878, 1.532, 9.675], [-11.578, -5.09, 9.702], [-14.619, 1.522, 9.659], [-11.342, 4.71, 9.816], [-15.074, -1.967, 9.874], [-8.334, -1.969, 9.868], [-9.861, 1.365, 9.864], [-3.12, 1.39, 9.887], [-16.593, 1.371, 9.889], [-11.855, 1.272, 10.122], [-5.109, 1.285, 10.095], [-8.84, -5.342, 10.139], [-3.027, -0.601, 10.289], [-16.486, -0.611, 10.361], [-9.759, -0.622, 10.312], [-9.936, 5.769, 10.812], [-13.644, -0.906, 10.792], [-6.913, -0.88, 10.796], [-4.79, -2.714, 11.112], [-7.874, 3.973, 11.08], [-11.599, -2.672, 11.113], [-11.755, 3.704, 11.454], [-15.505, -2.922, 11.599], [-8.754, -2.934, 11.588], [-9.72, 1.787, 11.79], [-2.984, 1.841, 11.853], [-16.415, 1.84, 11.835], [-3.449, -1.57, 12.009], [-16.952, -1.57, 12.056], [-10.202, -1.574, 11.997], [-11.676, 1.856, 12.298], [-4.958, 1.808, 12.149], [-8.647, -4.851, 12.2], [-13.684, 1.572, 12.158], [-6.955, 1.605, 12.205], [-10.646, -5.003, 12.32], [-4.836, -0.155, 12.354], [-18.361, -0.173, 12.531], [-11.593, -0.158, 12.395], [-8.424, 2.859, 12.857], [-12.091, -3.673, 12.918], [-15.001, 2.858, 12.988], [-9.896, 6.363, 12.945], [-13.566, -0.28, 12.836], [-6.764, -0.225, 12.979], [-2.123, -0.438, 12.858], [-15.522, -0.442, 12.773], [-8.701, -0.559, 12.79], [-9.791, 4.345, 12.855], [-13.47, -2.225, 13.041], [-6.515, -2.212, 12.842], [-13.019, 3.616, 13.37], [-7.148, 4.046, 13.583], [-10.78, -2.393, 13.615], [-17.827, 2.497, 14.785], [-12.979, 0.404, 15.302], [-12.225, -4.49, 15.422], [-16.498, -0.948, 16.035], [-15.743, -4.915, 14.903], [-20.481, -1.249, 15.658], [-9.226, 1.567, 15.063], [-14.379, 4.536, 15.792], [-6.816, -0.614, 18.776], [-11.597, 2.604, 18.668], [-10.436, -1.613, 18.027], [-15.439, 1.844, 18.838], [-14.196, -2.434, 18.811], [-19.272, 1.03, 18.812], [-18.161, -3.245, 18.726], [-23.131, 0.112, 18.846], [-17.874, 3.461, 21.916], [-13.004, 0.145, 21.916], [-11.959, -4.0, 21.916], [-16.829, -0.684, 21.916], [-15.785, -4.829, 21.916], [-20.655, -1.513, 21.916], [-9.178, 0.974, 21.916], [-14.048, 4.29, 21.916], [-6.743, -0.684, 24.949], [-11.613, 2.632, 24.949], [-10.569, -1.513, 24.949], [-15.438, 1.803, 24.949], [-14.394, -2.342, 24.949], [-19.264, 0.974, 24.949], [-18.22, -3.171, 24.949], [-23.09, 0.145, 24.949]]}, "work_of_adhesion_is_capped": "The calculated work to part is larger than the metal's own work of cohesion, so the work of adhesion is the latter. The work to part is the interface's, and a margin of under about 0.1 J/m² doesn't settle which would break first.", "notes_on_the_results": {"known_limit": "The work to part is the strained film's, while the metal's surface energy is the unstrained one. The contact angle, the cap on the work of adhesion and any interface energy therefore mix the two, and may be biased where the strain changes the film's area by over 5%, as it does in this cell. The size of that bias wasn't calculated. ", "warnings": ["The first layer's atoms have moved sideways against one another by 0.5 Å in rms, so that layer has turned or rearranged under the rest of the film, and the results are for that structure. In PET-MAD this placing takes 1.49 J/m² to part, against a median of 1.48 for all 16."]}, "run_times": ["search of a film's placings with PET-MAD (140 atoms): 183 s on 16 vCPUs (AMD EPYC).", "r²SCAN+rVV10 relaxation of a slab, 5 runs (32 to 140 atoms): 80 to 406 s each on 16 vCPUs (AMD EPYC, Intel Xeon)."]}